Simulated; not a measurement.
{"formula": "RbMn3O6", "space_group": "C2/m", "property": "magnetocrystalline anisotropy and orbital moments", "method": {"name": "r²SCAN with spin–orbit coupling, in the projected form, by second variation, without the spins' canting", "program": "dft", "known_error": "Our tests hardly cover such a crystal, and so don't give its error. r²SCAN has no unique form for spins that can tilt. On 60 random magnets with small cells, in the DFT code but with older PAW data and coarser k-meshes, the spin–orbit part in its multicollinear form, which we trust less, differed from the projected form's by a median of 21%, and had the other sign for 6."}, "notes": ["The anisotropy is for 0 K, and includes the dipolar energy. We haven't tested the orbital moments against measurements.", "The remaining notes are on the crystal's structure and ground state.", "In our tests on oxides, the gap in r²SCAN with a U missed measured ones by 0.5 eV on average, and was about as often too wide as too narrow.", "r²SCAN+U can choose the wrong magnetic order, or give one to a crystal that really has none."], "caution": "Some of these results are doubtful; see the notes after them.", "structure": {"cell": {"a": 5.135, "b": 8.564, "c": 7.071, "beta": 106.46}, "sites": [["Rb", "2a", 0, 0, 0], ["Mn", "2d", 0, 0.5, 0.5], ["Mn", "4h", 0, 0.1651, 0.5], ["O", "4i", 0.1907, 0, 0.6538], ["O", "8j", 0.2278, 0.3316, 0.6403]], "relaxed_in": "r²SCAN+U (U = 1.7 eV on Mn)", "starting_structure": "a calculated one, made by putting other elements into a structure from the Materials Project or the Crystallography Open Database and relaxing it with the learned potential PET-OMat"}, "values": {"anisotropy_constant_MJ_per_m3": 0.71, "anisotropy_energy_meV_per_magnetic_atom": 0.22, "easy_axis": "[−0.85 0 1]", "hard_axis": "b", "direction_is_clear_of_the_known_error": null, "orbital_moments_μB": {"spins along [−0.85 0 1]": {"Mn1": -0.019, "Mn2": -0.012, "O1": 0.003}, "spins along [1 0 0.56]": {"Mn1": -0.002, "Mn2": -0.013, "O1": 0.003}}}, "ground_state": {"method": "r²SCAN+U", "program": "dft", "energy_above_hull_meV_per_atom": 0, "magnetic_order": "antiferromagnetic"}, "notes_on_the_results": {"notes": ["In the calculated order, spins are parallel out to 2.83 Å, and opposed in all of the Mn1–Mn2 pairs at 2.87 Å and in none at 2.93 Å. An element's sites are numbered as they come in the structure. The real crystal's pattern can be another.", "These values may be far off, even in sign, since it is an insulator whose Mn has 4 of one spin's d orbitals, and none of the other's, over 80% full.", "Spin–orbit coupling is added to the collinear state by second variation. In r²SCAN the spin moments within atomic spheres are Mn1 ±3.29, Mn2 ±2.50, O1 ±0.10 μB. This calculation leaves out the U, so its moments and gap differ from the ground state's. Without spin–orbit coupling, and on a rough k-mesh, the gap is about 1.0 eV.", "The easiest direction comes out as [−0.85 0 1]. Spins along [1 0 0.56] cost 0.220 meV per magnetic atom more, and along b, the hardest, 0.314. The barrier between the first two is K = 0.71 MJ/m³. In our tests on insulators semilocal functionals have missed by as much as this K, so which direction is easiest is in some doubt.", "In meV per magnetic atom, the energy along [1 0 0.56] less that along [−0.85 0 1] is made of +0.225 from spin–orbit coupling in second variation and −0.004 from the dipolar fields between the atoms (without a sample's shape). Half the change in each element's spin–orbit energy is Rb +0.000, Mn +0.233, O −0.007. That splits what two elements cause together equally between them, and would add up to the first part if second order were exact.", "Orbital moments are means over a site's atoms, projected on orthogonalised (Löwdin) atomic orbitals, in second variation, and positive where parallel to the atom's spin.", "The dipolar part is summed over the spin density of the run without spin–orbit coupling. It leaves out each atom's field on itself, taking an atom to be all the points that lie nearest to it. With touching spheres as the atoms, it would be +0.002 meV per magnetic atom, in place of −0.004.", "In its projected form, r²SCAN sees the spin density only along the direction that is being tested, so a tilt of the spins away from that direction has no exchange field. Symmetry lets the spins cant when they lie along some of these directions. The projected form leaves out the energy of that canting, which can exceed the whole anisotropy, and reverse its sign. Second variation in the multicollinear form, which includes canting but can also give an ion a false anisotropy, above all one of spin ½, would make the whole energy along [1 0 0.56] less that along [−0.85 0 1] +0.288 meV per magnetic atom, in place of +0.220.", "The finest k-mesh has 480 points, with a smearing of 0.05 eV. The directions are compared by their free energies at that smearing. The PAW data and the cutoff, of 594 eV, are the defaults of the DFT code."]}, "run_times": {"this_property": ["r²SCAN single point, 2 runs (20 atoms, spin-polarised): 11 s (36 k-points) and 12 s (60 k-points) on 4 vCPUs (AMD EPYC).", "NumPy and SciPy, dipolar sum over the spin density: 7 s on 4 vCPUs (AMD EPYC).", "r²SCAN single point with force-theorem magnetic anisotropy, continued from the converged state, 3 runs (20 atoms, 60 k-points, spin-polarised): from 66 s to 4.9 min (480-point k-mesh for the non-self-consistent bands) on 4 vCPUs (AMD EPYC), summing to 9.7 min.", "Together these used 41 vCPU-minutes."]}}